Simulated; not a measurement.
{"material": "amorphous P₀.₈Y₀.₂O₂.₃ on 3C-SiC", "family": "amorphous insulators on silicon, germanium and other cubic channels", "design": {"channel": "3C-SiC", "host": "P", "guest": "Y", "share": 0.2, "nitrogen": 0}, "what": "one cell of amorphous P₀.₈Y₀.₂O₂.₃", "formula": "Y7O78P27", "method": "Quenched from the melt with the learned potential PET-MAD, which also gave the vibrations, and relaxed with its cell in r²SCAN (our DFT code). The gap with vibrations is from one snapshot, so its difference from the gap at rest is noisy. A gap is at Γ. It passes over one filled level for every 20 anions, and up to as many empty ones that are spread over fewer than ten atoms. The optical permittivity is from r²SCAN in VASP.", "check_against_measurements": {"summary": "This method failed its check, against internal photoemission from one group on 12 channels and photoemission from seven groups on silicon. Between channels, a change in the insulator's conduction edge over the channel's valence edge was 0.68 eV off (root mean square), where 0.5 was allowed and predicting no change gives 0.70. A change of insulator was 0.69 eV off for electrons, against 0.64, and 0.87 for holes, against 0.92. Without silica, both were about twice as far off as predicting no change. Against internal photoemission, the conduction edges of insulators other than silica lay 0.5 eV too low on silicon, on average, and 0.5 eV too high on germanium. Barriers for holes were 0.7 eV too high on average, and Al₂O₃'s and HfO₂'s on silicon 0.9 to 2.3 eV too high. Nine of the alloy channels weren't compared, SiGe among them. The channel's gap, which the barrier for electrons subtracts, is unchecked, as are the density, the permittivity and the bonds.", "properties": {}}, "caveats": ["By our own rule, a cell is partly crystallised if its cations' strongest Bragg peak is over half a perfect crystal's. Glassy ones have 0.15 to 0.4 of it, and some lie between.", "The hybrid's gaps of these glasses can miss those of real films by about 2 eV either way. Silica's is 9.9 eV against a measured 8.9 (Afanas'ev and Stesmans, 2000)."], "quench_ps": 14.1, "partly_crystallised": false, "density_g_cm3": 2.53, "optical_permittivity_zz": 2.236, "gap_ev": {"r2scan": 5.262, "hse06": 6.401, "dielectric_dependent_pbe0": 9.28, "dielectric_dependent_pbe0_with_vibrations": 8.693}, "cations": {"P": {"anions_around": 4.0, "median_bond_angstrom": 1.542}, "Y": {"anions_around": 6.429, "median_bond_angstrom": 2.271}}, "largest_force_left_ev_angstrom": 0.053, "structure_from_learned_potential": {"lattice_angstrom": [[12.214, 0.0, 0.0], [0.0, 12.214, 0.0], [0.0, 0.0, 12.214]], "sites_fractional": [["O", 0.9929, 0.5616, 0.4402], ["P", 0.6436, 0.9264, 0.1556], ["P", 0.4189, 0.1262, 0.7767], ["P", 0.491, 0.3314, 0.2661], ["P", 0.6287, 0.2157, 0.8336], ["O", 0.6506, 0.5482, 0.4525], ["O", 0.7067, 0.816, 0.6203], ["O", 0.3436, 0.1853, 0.6902], ["P", 0.8647, 0.5404, 0.9191], ["O", 0.3085, 0.8954, 0.8761], ["O", 0.9826, 0.1949, 0.2866], ["O", 0.5426, 0.6148, 0.2849], ["P", 0.2075, 0.4135, 0.8824], ["O", 0.2018, 0.0093, 0.7378], ["O", 0.3036, 0.4614, 0.9482], ["O", 0.4077, 0.5933, 0.0642], ["O", 0.4793, 0.0311, 0.4008], ["O", 0.1395, 0.4789, 0.8055], ["O", 0.7334, 0.1572, 0.7867], ["P", 0.25, 0.2756, 0.694], ["Y", 0.0897, 0.7088, 0.9845], ["Y", 0.6195, 0.5207, 0.8184], ["P", 0.5516, 0.5628, 0.5484], ["P", 0.3671, 0.0812, 0.3535], ["O", 0.1817, 0.8594, 0.0314], ["O", 0.9964, 0.3636, 0.4029], ["O", 0.5738, 0.0056, 0.097], ["O", 0.3119, 0.0229, 0.0411], ["O", 0.9045, 0.0888, 0.6968], ["P", 0.1663, 0.7351, 0.2737], ["O", 0.8261, 0.6351, 0.2875], ["P", 0.8359, 0.7386, 0.3429], ["O", 0.88, 0.7271, 0.6798], ["O", 0.1753, 0.4682, 0.4381], ["O", 0.2663, 0.6609, 0.9256], ["O", 0.8732, 0.5205, 0.7949], ["O", 0.9414, 0.7541, 0.4237], ["O", 0.4105, 0.0051, 0.742], ["O", 0.167, 0.2692, 0.3421], ["O", 0.286, 0.7221, 0.2649], ["P", 0.2948, 0.9281, 0.7523], ["O", 0.0118, 0.8839, 0.651], ["P", 0.0466, 0.4286, 0.0432], ["P", 0.7656, 0.7719, 0.734], ["O", 0.037, 0.4351, 0.5925], ["O", 0.0535, 0.6928, 0.5877], ["O", 0.7836, 0.8612, 0.8104], ["O", 0.3806, 0.1141, 0.2379], ["Y", 0.4485, 0.7253, 0.1752], ["P", 0.8554, 0.1917, 0.746], ["O", 0.5379, 0.1629, 0.7475], ["O", 0.1042, 0.5372, 0.0375], ["O", 0.0217, 0.3729, 0.1452], ["O", 0.5195, 0.6766, 0.5628], ["O", 0.1152, 0.9667, 0.4611], ["P", 0.0545, 0.2472, 0.3836], ["O", 0.4812, 0.8377, 0.3282], ["O", 0.0563, 0.736, 0.7938], ["O", 0.9483, 0.8525, 0.0847], ["O", 0.3057, 0.8369, 0.6763], ["O", 0.747, 0.5222, 0.9522], ["O", 0.741, 0.7691, 0.4242], ["O", 0.9341, 0.013, 0.2239], ["O", 0.8169, 0.9507, 0.4973], ["O", 0.2809, 0.3527, 0.6047], ["O", 0.1366, 0.2284, 0.6919], ["O", 0.5738, 0.4862, 0.6406], ["P", 0.8827, 0.9098, 0.1653], ["P", 0.565, 0.5225, 0.3588], ["P", 0.0606, 0.4511, 0.475], ["O", 0.1292, 0.0575, 0.2702], ["O", 0.0868, 0.6878, 0.1971], ["O", 0.3887, 0.4032, 0.2633], ["O", 0.9179, 0.6429, 0.9607], ["O", 0.6982, 0.673, 0.7593], ["O", 0.6409, 0.9626, 0.2858], ["P", 0.0017, 0.7706, 0.6919], ["Y", 0.4555, 0.1352, 0.0611], ["P", 0.2944, 0.9056, 0.0069], ["O", 0.5941, 0.417, 0.2951], ["O", 0.7683, 0.9548, 0.1265], ["O", 0.0414, 0.179, 0.4835], ["O", 0.2921, 0.9693, 0.3508], ["O", 0.4836, 0.2647, 0.3708], ["O", 0.8499, 0.8451, 0.2731], ["O", 0.133, 0.8625, 0.2835], ["O", 0.4717, 0.5, 0.4511], ["O", 0.92, 0.2342, 0.8437], ["O", 0.6217, 0.8075, 0.1468], ["O", 0.1392, 0.7022, 0.4034], ["P", 0.7303, 0.8708, 0.5103], ["P", 0.3607, 0.5859, 0.9496], ["P", 0.0333, 0.678, 0.466], ["Y", 0.3161, 0.3404, 0.422], ["O", 0.047, 0.1322, 0.0918], ["O", 0.6099, 0.9112, 0.4797], ["O", 0.521, 0.276, 0.1608], ["O", 0.271, 0.3232, 0.8137], ["O", 0.3179, 0.15, 0.4408], ["O", 0.3862, 0.8353, 0.0537], ["P", 0.5479, 0.9282, 0.3693], ["P", 0.165, 0.9651, 0.3518], ["O", 0.1306, 0.3503, 0.9643], ["O", 0.6003, 0.1748, 0.9449], ["P", 0.0256, 0.1051, 0.2042], ["O", 0.6291, 0.3369, 0.8168], ["Y", 0.9779, 0.3836, 0.7557], ["Y", 0.0633, 0.0568, 0.6252], ["O", 0.3878, 0.1549, 0.8898], ["O", 0.9421, 0.436, 0.9608], ["O", 0.4534, 0.5746, 0.8668], ["O", 0.8487, 0.2866, 0.6652]]}, "structure_after_r2scan": {"lattice_angstrom": [[11.812, -0.371, -0.023], [-0.371, 13.105, -0.343], [-0.023, -0.343, 11.497]], "sites_fractional": [["O", 0.0147, 0.538, 0.4052], ["P", 0.6729, 0.9416, 0.1523], ["P", 0.3729, 0.1399, 0.7834], ["P", 0.4771, 0.3429, 0.2487], ["P", 0.5987, 0.2275, 0.8124], ["O", 0.6497, 0.5475, 0.4258], ["O", 0.7276, 0.8051, 0.6284], ["O", 0.275, 0.1811, 0.7103], ["P", 0.84, 0.5374, 0.9301], ["O", 0.2867, 0.8857, 0.8516], ["O", 0.0255, 0.1773, 0.2776], ["O", 0.545, 0.642, 0.2762], ["P", 0.1842, 0.4173, 0.9125], ["O", 0.1551, 0.9987, 0.7446], ["O", 0.286, 0.4724, 0.9775], ["O", 0.4208, 0.6072, 0.0609], ["O", 0.5254, 0.0377, 0.4292], ["O", 0.1194, 0.4709, 0.8255], ["O", 0.6881, 0.1756, 0.7321], ["P", 0.2209, 0.2894, 0.7147], ["Y", 0.0882, 0.7049, 0.9862], ["Y", 0.6125, 0.514, 0.8144], ["P", 0.5565, 0.5649, 0.5342], ["P", 0.414, 0.0876, 0.3811], ["O", 0.1981, 0.8473, 0.0394], ["O", 0.0047, 0.3348, 0.4078], ["O", 0.6103, 0.0199, 0.097], ["O", 0.3375, 0.0019, 0.0332], ["O", 0.8686, 0.0926, 0.7013], ["P", 0.1808, 0.7523, 0.2752], ["O", 0.809, 0.6479, 0.243], ["P", 0.844, 0.7339, 0.3203], ["O", 0.8812, 0.6952, 0.6836], ["O", 0.1872, 0.4453, 0.4485], ["O", 0.2615, 0.6507, 0.9248], ["O", 0.8269, 0.4978, 0.8003], ["O", 0.9491, 0.7179, 0.4059], ["O", 0.3705, 0.0263, 0.7411], ["O", 0.1779, 0.2341, 0.4227], ["O", 0.3008, 0.7399, 0.2489], ["P", 0.2605, 0.9381, 0.7353], ["O", 0.0088, 0.8456, 0.6306], ["P", 0.0173, 0.4505, 0.0741], ["P", 0.7771, 0.7528, 0.747], ["O", 0.0154, 0.4502, 0.5882], ["O", 0.0547, 0.6637, 0.5781], ["O", 0.818, 0.8363, 0.8278], ["O", 0.4293, 0.1055, 0.2563], ["Y", 0.4683, 0.7478, 0.158], ["P", 0.8247, 0.1977, 0.7262], ["O", 0.4858, 0.1896, 0.7344], ["O", 0.0826, 0.5513, 0.0655], ["O", 0.9828, 0.4081, 0.1833], ["O", 0.5434, 0.6723, 0.5659], ["O", 0.1309, 0.0017, 0.4751], ["P", 0.0521, 0.2216, 0.4109], ["O", 0.4974, 0.861, 0.325], ["O", 0.0714, 0.729, 0.789], ["O", 0.9626, 0.8457, 0.0608], ["O", 0.2763, 0.8703, 0.6323], ["O", 0.721, 0.5342, 0.9776], ["O", 0.7551, 0.7688, 0.4151], ["O", 0.9838, 0.9922, 0.2253], ["O", 0.8522, 0.9318, 0.5101], ["O", 0.2926, 0.3553, 0.6392], ["O", 0.097, 0.2712, 0.6934], ["O", 0.5694, 0.4856, 0.6207], ["P", 0.9129, 0.9025, 0.1572], ["P", 0.5522, 0.5435, 0.3298], ["P", 0.0638, 0.436, 0.4704], ["O", 0.1786, 0.05, 0.2686], ["O", 0.0852, 0.722, 0.1962], ["O", 0.3536, 0.3689, 0.2568], ["O", 0.9103, 0.6359, 0.9484], ["O", 0.6898, 0.6709, 0.7721], ["O", 0.6765, 0.9707, 0.2941], ["P", 0.0075, 0.7446, 0.6822], ["Y", 0.4703, 0.1262, 0.0622], ["P", 0.3076, 0.8925, 0.991], ["O", 0.5531, 0.4537, 0.2384], ["O", 0.8045, 0.9596, 0.1259], ["O", 0.9882, 0.1543, 0.4895], ["O", 0.3267, 0.9862, 0.3878], ["O", 0.5106, 0.3093, 0.3672], ["O", 0.8797, 0.8397, 0.2681], ["O", 0.1624, 0.8677, 0.3222], ["O", 0.4588, 0.521, 0.4304], ["O", 0.8678, 0.2502, 0.8403], ["O", 0.641, 0.8308, 0.134], ["O", 0.1565, 0.6925, 0.3957], ["P", 0.7549, 0.8576, 0.5173], ["P", 0.355, 0.5823, 0.949], ["P", 0.0435, 0.65, 0.4459], ["Y", 0.335, 0.3363, 0.4471], ["O", 0.0909, 0.1061, 0.0795], ["O", 0.6392, 0.9075, 0.4919], ["O", 0.5088, 0.2819, 0.1411], ["O", 0.2417, 0.3239, 0.8491], ["O", 0.3801, 0.1658, 0.4688], ["O", 0.4083, 0.8289, 0.0132], ["P", 0.5783, 0.9382, 0.3792], ["P", 0.1969, 0.9774, 0.3712], ["O", 0.1018, 0.3692, 0.0035], ["O", 0.5916, 0.1765, 0.9249], ["P", 0.0711, 0.0871, 0.1998], ["O", 0.6075, 0.3416, 0.8144], ["Y", 0.9525, 0.3828, 0.7515], ["Y", 0.0073, 0.0178, 0.6211], ["O", 0.3613, 0.165, 0.909], ["O", 0.9142, 0.4465, 0.9789], ["O", 0.436, 0.5541, 0.8516], ["O", 0.846, 0.2744, 0.6336]]}, "run_times": ["r²SCAN and HSE06 on the channel's crystal in our DFT code (8 atoms): 9 s on 16 vCPUs (AMD EPYC).", "melt, quench and vibrations of the glass with PET-MAD, 6 runs (112 atoms): 2,803 to 3,543 s each on 4 vCPUs (AMD EPYC).", "r²SCAN relaxation of the glass in our DFT code, 6 runs (112 atoms): 217 to 678 s each on 16 vCPUs (AMD EPYC).", "levels of the glass in our DFT code, once with HSE06 and twice with dielectric-dependent PBE0, 6 runs (112 atoms): 293 to 518 s each on 16 vCPUs (AMD EPYC, Intel Xeon).", "melt and quench of the insulator on the channel with PET-MAD, 10 runs (236 atoms): 594 to 3,563 s each on 16 vCPUs (AMD EPYC, Intel Xeon).", "r²SCAN relaxation of the stack in our DFT code, 10 runs (236 atoms): 132 to 321 s each on 16 vCPUs (AMD EPYC)."]}